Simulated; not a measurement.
{"film": "amorphous In–Ga–Zn oxide (In:Ga:Zn = 3:2:1)", "defect": "one N in place of an O", "series": "N atoms in place of O in amorphous In–Ga–Zn oxide (In:Ga:Zn = 3:2:1), from site to site", "method": "Plane-wave PAW DFT in our DFT code, at the one k-point (¼, ¼, ¼) and at the film's own fixed lattice. r²SCAN found the structures, with the middle of a smooth cutoff at 330 eV in the searches and then at 540 eV. HSE06, DD-PBE0 and HISS are single points at those structures, at 510 eV. DD-PBE0 has 1/ε∞ = 0.267 of exact exchange, by the film's calculated ε∞, and HISS is a double range-separated hybrid. An even number of electrons was relaxed without spin, and then tested for a lower magnetic state in r²SCAN, but not in the hybrids. \"HSE06, relaxed\" is no single point, but has each structure converged again in HSE06. At each charge DFT relaxed starting structures about the site. Where a first round of those gave a form of the wanted sort, with an even number of electrons, a learned potential proposed more. The lowest form of that sort was taken, which needn't be the lowest in the cell. Where hops were searched, it then settled, step by step, into any lower minimum that it reaches with its charge kept, either over less than 0.2 eV or, if that minimum is no hop away, by a way no higher than its lowest hop. The film wasn't annealed about it. At −1 it's the ion N³⁻ at the chosen O's site, or within 2.5 Å of it. At 0 that N has one hole, and at +1 it's bonded to a neighbouring O, wherever the two then lie. A lone N with two holes, or one that is bonded to several O, wasn't searched. A single hole counts as trapped if two atoms have at least 0.45 of its spin in r²SCAN, by Hirshfeld's moments. r²SCAN tends to spread a hole, and to distort the film too little about it. It may find none where a hybrid would, and the hybrids' single points may bind one too weakly. That, or a missed form, would make the correlation energy U too low. A formation energy has the Fermi level at the same method's conduction edge, counts N from ½N₂ and O from ½O₂ at rest, and has Kumagai and Oba's correction for a charge's images. A level (q/q′) is the Fermi level at which those charges' lowest forms tie. Unless they say otherwise, levels are counted from the same method's conduction edge in the perfect cell, with its atoms at rest, so a positive one is in the band. The valence edge is that cell's highest filled level, and a level under it means that the holes would rather be in the band. Two charges' forms may lie at different places, and what is calculated from both then includes the energy of that move. The edges are from a 2×2×2 mesh through Γ. Electrons that spread over more than a quarter of the atoms are the band's, and give no value. Atoms' charges and spins, lengths and harmonic wavenumbers are r²SCAN's, the last with all but the defect's own atoms held. A free energy adds the ideal gases, those atoms' modes and an O₂'s spin states, less the chosen O's three modes for each O of the film that those atoms include or replace, and no other change in the film's vibrations or edges. To see whether the glass itself had relaxed, each of r²SCAN's forms was undone and relaxed, which can miss a gain. A form one hop away wasn't, and may include one. It's the end of a hop that was recorded, and others may end lower. In, Ga and Zn count as bonded to O, F or N within 2.65, 2.35 and 2.5 Å, and to Cl within 0.35 more. Two anions are bonded within 2.1 Å, or 2.3 with Cl. A metal's count of O leaves out an added O₂. Its bond to O is broken or made if it passes that length by 0.15 Å on both sides. Coordinates are in Å from the middle of the defect's anions, or from the O that has most of a lone hole, as are a form's distances to the chosen site and to other forms. The film's change leaves out any atom that is added or taken out, with its bonds.", "film's_making": "The film is modelled by 8 cubic, periodic and stoichiometric cells of 174 atoms, with no surface and no hydrogen of their own. A learned potential cooled each from a melt, at 10 K/ps from 1,900 to 700 K, at no pressure. r²SCAN relaxed the cells to zero pressure, though a cube keeps a shear stress of about 1 GPa, and aged them: it put a vacancy (neutral, and +2) or a proton at each O, or a hydride beside each metal atom, relaxed, undid that and relaxed again, and kept any form that was over 0.04 eV lower with no O–O or metal–metal bond. A wider search can still find lower ones. A sputtered or ALD film isn't made so, and its structure may differ.", "known_errors": "At 30 sites of ten such defects in three compositions, r²SCAN's search was repeated with up to twice the starts and other random shakes. Of their 55 forms, 51 kept their energy within 0.05 eV. The other four differed by 0.3 to 0.5 eV (20 to 35% of r²SCAN's mean gap), two each way, so a search can miss a lower form. In cells four times as large, relaxed again in r²SCAN at the lower cutoff and with no new search, 55 formation energies moved by 0.13 eV, and 39 levels by 0.12 (root mean squares; both about 9% of that gap). Those of charged added O, of two holes and of two trapped electrons moved by up to 0.5. At the same structures, 16 r²SCAN levels differed in VASP by 0.04 eV, and 47 formation energies by 0.08 (root mean squares; 3 and 6% of that gap). From each method's conduction edge, 27 two-electron levels of added O, and of N, F or Cl in an O's place, lay on average 0.60 eV higher in r²SCAN than in the RPA with G₀W₀'s edge, and 0.42 higher in HSE06 (20 and 14% of G₀W₀'s gap). DD-PBE0's and HISS's differed from the RPA's by 2 and 4% of it (root mean squares).", "lab_check": "No energy or level of this defect in an amorphous film was compared with a measurement, so those and their trends with composition are unchecked. In crystals, the enthalpies of making Zn₃N₂, GaN and InN from their metals' oxides and N₂, with O₂ given off, were compared with measured ones, at 298 K and with r²SCAN's harmonic modes. HSE06's were 8% too low (0.39 eV for each N; a root mean square), which misses our bar of 0.2 eV, DD-PBE0's 8%, r²SCAN's 6% and HISS's 3%. HSE06's changes between metals were off by 22% of the measured changes, within our bar of 50%. In crystalline ZnO, the (0/−1) level's depth under the conduction edge was compared with a measured optical threshold. HSE06's was 45% too shallow (0.95 eV), which misses our bar of 0.3 eV, r²SCAN's 72%, DD-PBE0's 30% and HISS's 27%, though a threshold can overstate a level's depth. There HSE06 puts most of the neutral form's hole on N, as is observed. The level's change between oxides is unchecked. HSE06's gap of amorphous InGaZnO₄ is 21% under measured ones, and DD-PBE0's and HISS's are 8 to 9% over.", "cell": {"atoms": "In36 Ga24 Zn12 O102", "side_Å": 13.08, "film's_density_g/cm³": 6.15}, "site": "cell 2, site 109 (In3Ga), an O that was chosen at random, apart from its cell's others", "that_O_in_the_perfect_film": {"its_metals_(and_how_many_O_each_has)": "Ga at 2.00 Å (6 O), In at 2.15 Å (6 O), In at 2.17 Å (5 O), In at 2.23 Å (6 O)", "Bader_charge_e": -1.3, "electron's_potential_energy_over_the_mean_at_O_eV": 0.14, "atoms_within_3.5_Å_of_it_xyz": "O 0.00 0.00 0.00; Ga 1.06 1.56 -0.67; In -1.77 1.05 0.61; In 1.69 -1.09 0.82; In -0.72 -0.65 -2.01; O 2.63 0.33 -0.57; O 0.23 1.25 -2.39; O -0.55 2.70 -0.10; O 1.56 2.01 1.27; O -2.53 0.51 -1.48; O -1.13 -2.56 -1.16; O 0.40 -2.33 1.92; O 1.05 -1.61 -2.60; O -3.19 -0.51 0.88; O -1.32 1.88 2.51"}, "cell's_gap_eV": {"r²SCAN": 1.1, "HSE06": 2.18, "DD-PBE0": 3.04, "HISS": 3.07, "HSE06, relaxed": 2.29}, "calculated_static_permittivity_in_the_correction": 14.0, "charges": [{"charge": "+1", "starting_structures": "33", "it_is": "N bonded to an O", "bonds": ["O–N at 1.544 Å"], "its_anions": [{"atom": "O", "its_metals_(and_how_many_O_each_has)": "Ga at 1.87 Å (4 O), Zn at 2.03 Å (5 O)", "Bader_charge_e": -0.94}, {"atom": "N", "its_metals_(and_how_many_O_each_has)": "Ga at 1.98 Å (4 O), In at 2.19 Å (4 O), In at 2.26 Å (5 O)", "Bader_charge_e": -0.86}], "from_the_chosen_site_Å": 1.78, "film's_change": {"furthest_move": "O by 0.71 Å", "move_over_0.5_Å": "1 O", "bonds_broken": "1 Ga–O"}, "atoms_within_3.5_Å_xyz": "O 0.34 0.53 0.45; N -0.34 -0.53 -0.45; Ga 0.31 0.41 -2.07; Ga 2.07 0.29 1.12; Zn -0.79 2.21 0.53; In 1.04 -2.22 -0.32; O -1.35 1.71 -1.34; In -2.53 0.04 -0.55; O 1.90 -0.73 -1.84; O -2.24 0.95 1.38; O 2.37 -1.50 1.21; Ga -1.27 0.64 2.95; O -0.24 -0.79 3.22; O 1.36 1.96 -2.33", "its_own_atoms'_wavenumbers_cm⁻¹": [750, 677, 553, 506, 295, 206], "formation_energy_eV": {"r²SCAN": 5.74, "HSE06": 5.8, "DD-PBE0": 6.2, "HISS": 6.46, "HSE06, relaxed": 5.82}, "of_which_the_images'_correction_in_r²SCAN_eV": 0.11, "to_add_for_a_free_energy_eV": {"against": "1 bar of N₂ and 0.2 bar of O₂", "100 °C": -0.07}}, {"charge": "0", "starting_structures": "8, of which 1 shared their charge with a band, or had no bond to hold it", "its_anions": [{"atom": "N", "its_metals_(and_how_many_O_each_has)": "Ga at 2.05 Å (5 O), In at 2.16 Å (4 O), In at 2.16 Å (5 O), In at 2.42 Å (5 O)", "Bader_charge_e": -1.2, "spin": 0.67}], "atoms_with_at_least_0.1_of_the_hole's_spin": [{"atom": "N", "its_metals_(and_how_many_O_each_has)": "Ga at 2.05 Å (5 O), In at 2.16 Å (4 O), In at 2.16 Å (5 O), In at 2.42 Å (5 O)", "Bader_charge_e": -1.2, "spin": 0.67, "is_the_defect's_own_atom": true}, {"atom": "O", "its_metals_(and_how_many_O_each_has)": "Ga at 1.79 Å (4 O), Zn at 1.94 Å (5 O), Ga at 2.08 Å (5 O)", "Bader_charge_e": -1.28, "spin": 0.1, "from_the_first_Å": 2.66, "is_the_defect's_own_atom": false}], "from_the_chosen_site_Å": 0.15, "film's_change": {"furthest_move": "O by 0.22 Å"}, "atoms_within_3.5_Å_xyz": "N 0.00 0.00 0.00; Ga 1.04 1.55 -0.85; In 1.70 -1.11 0.72; In -1.82 1.05 0.49; In -0.76 -0.62 -2.21; O 1.44 1.91 1.16; O 2.65 0.37 -0.73; O -0.59 2.73 -0.26; O 0.21 1.26 -2.57; O -1.15 -2.48 -1.30; O -2.56 0.52 -1.65; O 0.49 -2.48 1.84; O 1.03 -1.59 -2.75; O -1.39 1.93 2.39; O -3.28 -0.49 0.73", "formation_energy_eV": {"r²SCAN": 4.99, "HSE06": 5.08, "DD-PBE0": 5.1, "HISS": 5.25, "HSE06, relaxed": 5.07}}, {"charge": "−1", "starting_structures": "25", "it_is": "a nitride ion", "its_anions": [{"atom": "N", "its_metals_(and_how_many_O_each_has)": "Ga at 1.95 Å (5 O), In at 2.10 Å (4 O), In at 2.12 Å (5 O), In at 2.21 Å (5 O)", "Bader_charge_e": -1.56}], "from_the_chosen_site_Å": 0.06, "film's_change": {"furthest_move": "O by 0.55 Å", "move_over_0.5_Å": "1 O", "bonds_broken": "1 In–O", "bonds_made": "1 In–O"}, "atoms_within_3.5_Å_xyz": "N 0.00 0.00 0.00; Ga 1.00 1.51 -0.73; In 1.60 -1.11 0.79; In -1.77 0.99 0.60; In -0.75 -0.65 -1.98; O 2.68 0.35 -0.60; O 0.10 1.32 -2.45; O -0.59 2.75 -0.09; O -2.62 0.49 -1.51; O 1.71 2.32 1.14; O -1.17 -2.62 -1.21; O 0.47 -2.58 1.93; O 1.00 -1.63 -2.68; O -1.33 1.90 2.51; O -3.27 -0.54 0.87", "its_own_atoms'_wavenumbers_cm⁻¹": [687, 550, 473], "highest_filled_Kohn–Sham_level,_where_it's_over_the_valence_edge_and_lies_at_the_defect,_from_the_conduction_edge_eV": {"r²SCAN": -0.83, "HSE06": -1.69, "DD-PBE0": -2.52, "HISS": -2.47}, "formation_energy_eV": {"r²SCAN": 4.43, "HSE06": 4.25, "DD-PBE0": 3.91, "HISS": 4.15}, "of_which_the_images'_correction_in_r²SCAN_eV": 0.1, "to_add_for_a_free_energy_eV": {"against": "1 bar of N₂ and 0.2 bar of O₂", "100 °C": -0.05}}], "between_the_charges'_forms_in_r²SCAN_Å": {"+1 and 0": 1.7, "+1 and −1": 1.7, "0 and −1": 0.1}, "levels_from_the_conduction_edge_eV": {"(+1/−1)": {"r²SCAN": -0.65, "HSE06": -0.77, "DD-PBE0": -1.14, "HISS": -1.15}, "(+1/0)": {"r²SCAN": -0.75, "HSE06": -0.72, "DD-PBE0": -1.1, "HISS": -1.21, "HSE06, relaxed": -0.75}, "(0/−1)": {"r²SCAN": -0.56, "HSE06": -0.83, "DD-PBE0": -1.19, "HISS": -1.1}}, "those_levels_over_the_valence_edge_eV": {"(+1/−1)": {"r²SCAN": 0.45, "HSE06": 1.41, "DD-PBE0": 1.9, "HISS": 1.91}, "(+1/0)": {"r²SCAN": 0.36, "HSE06": 1.47, "DD-PBE0": 1.94, "HISS": 1.85, "HSE06, relaxed": 1.54}, "(0/−1)": {"r²SCAN": 0.55, "HSE06": 1.35, "DD-PBE0": 1.85, "HISS": 1.97}}, "correlation_energy_U,_the_second_electron's_level_less_the_first's_eV": {"r²SCAN": 0.19, "HSE06": -0.11, "DD-PBE0": -0.09, "HISS": 0.11}, "stablest_of_these_charges_at_the_conduction_edge,_before_any_hop": {"r²SCAN": "−1", "HSE06": "−1", "DD-PBE0": "−1", "HISS": "−1"}, "those_methods_agree_on_it": true, "formation_energy_of_this_site's_bare_vacancy,_before_any_settling_elsewhere,_by_charge_eV": {"+2": {"r²SCAN": 2.66, "HSE06": 2.96, "DD-PBE0": 3.74, "HISS": 4.15, "HSE06, relaxed": 3.05}, "0": {"r²SCAN": 3.85, "HSE06": 3.61, "DD-PBE0": 3.68, "HISS": 4.2, "HSE06, relaxed": 3.62}}, "energy_of_filling_it_from_½N₂,_with_electrons_at_the_conduction_edge_eV": {"from charge 0 to −1": {"r²SCAN": 0.58, "HSE06": 0.64, "DD-PBE0": 0.23, "HISS": -0.05}, "from charge +2 to −1": {"r²SCAN": 1.77, "HSE06": 1.29, "DD-PBE0": 0.17, "HISS": 0.01}}, "notes": ["At charge −1, relaxing in HSE06 led to another structure, with a move of 0.6 Å, so that has no value."], "note_on_the_runs": "A run of rough relaxations has up to four, with the time of all and the steps of the longest.", "run_times": ["rough r²SCAN relaxations of a search, in our DFT code, 27 runs (174 atoms): 91 to 2,904 s each on 4 vCPUs (AMD EPYC, Intel Xeon).", "relaxations with a learned potential, and not DFT, 2 runs (174 atoms): 6 to 8 s each on one shared H100.", "r²SCAN relaxation and single point, in our DFT code, 4 runs (174 atoms): 163 to 588 s each on 8 vCPUs (AMD EPYC).", "single points in HSE06, DD-PBE0, HISS, with the search for lower states, in our DFT code, 3 runs (174 atoms): 42 to 119 s each on one H100.", "HSE06 relaxation and single point, in our DFT code, 3 runs (174 atoms): 25 to 53 s each on one H100.", "r²SCAN force constants by finite differences, in our DFT code, 3 runs (174 atoms): 173 to 813 s each on 8 vCPUs (AMD EPYC, Intel Xeon).", "the molecule N₂ in each method, with its modes, in our DFT code (2 atoms): 489 s on 8 vCPUs (Intel Xeon).", "the molecule O₂ in each method, in our DFT code (2 atoms): 291 s on 8 vCPUs (AMD EPYC).", "rough r²SCAN relaxations of a search, in our DFT code (174 atoms): 60 s on 8 vCPUs (AMD EPYC).", "single points in HSE06, DD-PBE0, HISS, with the search for lower states, in our DFT code (174 atoms): 42 s on one H200.", "HSE06 relaxation and single point, in our DFT code (174 atoms): 20 s on one H200.", "single points in r²SCAN, HSE06, DD-PBE0, HISS, with the search for lower states, in our DFT code (174 atoms): 122 s on one H200.", "single points in HSE06, with the search for lower states, in our DFT code (174 atoms): 36 s on one H200."]}